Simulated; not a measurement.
{"formula": "ZrCo3Ge2", "space_group": "C2/m", "property": "orbital make-up of the electronic states", "method": {"name": "r²SCAN, with Löwdin's projections of the states", "program": "our DFT code", "known_error": "In our tests on 61 crystals, our DFT code and VASP agreed within 0.05 eV on a centre and 1 point on a share nine times in ten, but another choice of orbitals often changes a share by 10 to 60% of itself, and typically moves a centre by 0.1 eV, or by 0.3 for an early metal's d and 0.7 for a metal's p."}, "notes": ["Our DFT code projects the states on free atoms' orbitals, made orthogonal by Löwdin's method, and our own script averages over energy, so counts and shares are approximate.", "A shell's centre is the mean energy of the middle 80% of its filled states, over all its element's atoms, and its marks are the means around their 10% and 90% points. Its count includes its share of the bonds, so a formally empty shell has one too.", "Energies are from the Fermi level, and states are counted down to −12 eV, or −17 for Zr 4d, Ge 4s and Ge 4p. A shell may have gaps between its marks, so its centre is a mean and needn't be a level. Weight in a distant band can pull a mark far out, and the centre too.", "Densities of states are of both spins, and are converged to about 5%, except beside narrow peaks and in dips. Those at the Fermi level are averaged over about 0.1 eV, so beside a steep edge they take in its tail.", "The rest of the states lies in shells that aren't named, such as most elements' outer s, or in no orbital, as between the atoms. Most metals' empty p shells aren't projected on, so their neighbours' counts and shares take in part of that weight.", "The remaining notes are on the crystal's structure and ground state.", "r²SCAN puts the magnetic metals Cr, Fe and Co too low in energy beside many of their compounds, so one that has been made can seem unstable, most of all where that element is among its competing phases.", "r²SCAN can give a metal moments that are too large, or that the real one lacks, and can choose the wrong order."], "caution": "The crystal's structure or ground state is in some doubt; see the notes after the results.", "values": {"filled_shells": {"Zr 4d": {"electrons_per_atom": 3.1, "centre_eV": -2.5, "lower_mark_eV": -6.6, "upper_mark_eV": -0.5}, "Co 3d": {"electrons_per_atom": 7.9, "centre_eV": -2.07, "lower_mark_eV": -4.0, "upper_mark_eV": -0.6}, "Ge 4s": {"electrons_per_atom": 1.4, "centre_eV": -9.64, "lower_mark_eV": -11.3, "upper_mark_eV": -5.4}, "Ge 4p": {"electrons_per_atom": 3.1, "centre_eV": -3.96, "lower_mark_eV": -6.3, "upper_mark_eV": -1.4}}, "states_at_the_fermi_level_per_eV_per_atom": 0.49, "mean_states_per_eV_per_atom_in_ranges_from_the_fermi_level": {"−1.5 to 0 eV": 1.15, "−0.3 to 0 eV": 0.53, "0 to 0.3 eV": 0.5, "0 to 1.5 eV": 0.62}, "shares_at_the_fermi_level_percent": {"Co 3d": 65, "Zr 4d": 17, "Ge 4p": 12, "Ge 4s": 1, "the rest": 5}, "states_at_the_fermi_level_per_eV_per_atom_of_its_element": {"Zr 4d": 0.5, "Co 3d": 0.64, "Ge 4s": 0.018, "Ge 4p": 0.18}}, "structure": {"cell": {"a": 15.304, "b": 3.793, "c": 9.079, "beta": 108.68}, "sites": [["Zr", "2a", 0, 0, 0], ["Zr", "4i", 0.1511, 0, 0.6924], ["Co", "2d", 0, 0.5, 0.5], ["Co", "4i", 0.0432, 0, 0.3336], ["Co", "4i", 0.2106, 0, 0.394], ["Co", "4i", 0.3179, 0, 0.0193], ["Co", "4i", 0.3815, 0, 0.811], ["Ge", "4i", 0.2035, 0, 0.1378], ["Ge", "4i", 0.3606, 0, 0.5433], ["Ge", "4i", 0.4594, 0, 0.2136]], "relaxed_in": "r²SCAN", "starting_structure": "a calculated one from the Alexandria database"}, "ground_state": {"method": "r²SCAN", "program": "our DFT code", "energy_above_hull_meV_per_atom": 71, "magnetic_order": "antiferromagnetic", "kind_of_order_is_decided_in_this_method": false}, "notes_on_the_results": {"notes": ["Within 1.5 eV of the Fermi level the density of states, per eV and atom and averaged over about 0.1 eV, is highest (1.58) at the lower end of that range. Within 1.5 eV of the Fermi level it is lowest (0.37) at +0.30 eV.", "The remaining notes are on the crystal's structure and ground state.", "The magnetic order is undecided, since the lowest states are too close to rank with confidence."]}, "run_times": {"this_property": ["Our DFT code, r²SCAN single point with density of states (36 atoms, 10×10×10 k-mesh, 18×18×18 k-mesh for the density of states, spin-polarised): 75 min on 32 vCPUs (Intel Xeon)."]}}